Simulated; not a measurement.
{"fragment": "RhCl(CO)2", "formula": "RhC2O2Cl", "face": "Rh(100)", "about": "Part of a network of reactions for the thermal atomic layer deposition of Rh on itself. The slab was cut from the crystal at rev-vdW-DF2's lattice (a = 3.811 Å), and is 7.6 Å thick, with its lowest 60% of atoms held. In rev-vdW-DF2 its surface energy is 14% above that of the lowest face that was tried, (111). In rev-vdW-DF2's tests of this slab with Cl, CO and an adatom, a finer k-mesh than the energies' moved an energy of adsorption by up to 0.01 eV (0.6%), a wider cell (where the site was the same) by 0.007 eV (0.4%), and more held layers by 0.02 eV (1.1%), where the percentages are of those energies' mean size.", "method": "Plane-wave PAW DFT. rev-vdW-DF2 made the structures and vibrations, from starts that learned potentials proposed, and r²SCAN+rVV10, optB88-vdW and RPBE are single points on those structures. optB88-vdW is close kin to rev-vdW-DF2, so their agreement shows little, and RPBE has no dispersion, so it binds large fragments too weakly. A star marks what is adsorbed. Each fragment is alone in its cell on a clean face, where a film that grows is crowded and rough. Energies are electronic, with no zero-point energy unless they say so. The slab is Rh80, with its lowest 48 atoms held, in a cell of 1.16 nm² by 25 Å, with a dipole correction. Its k-mesh is 2×2 shifted for structures and 3×3 for energies, which are extrapolated from a Gaussian smearing of 0.2 eV. Each energy had a search for lower electronic states. rev-vdW-DF2's also tested for a magnet, and the other methods have spin only where it found one. Free molecules and solids were relaxed in rev-vdW-DF2 too, in cells and meshes of their own, and each method has one cutoff for them and the slab. Atoms count as bonded within 1.22 times the sum of their covalent radii plus 0.1 Å, and hollows of different stacking aren't told apart. Wavenumbers are with the slab held still, so by the reduced mass the stretch of a bond to one of its atoms is too low, by up to about half where that atom is much the lighter.", "search": "The learned potential PET-MAD relaxed 112 starts, which were made by bringing the free molecule down onto the face, and as that could put its centre on the slab, 72 more that were docked. It then tried 96 changes to the lowest. Another learned potential relaxed 144 more starts. DFT relaxed 6 of the proposed structures.", "known_errors": ["Against 9 binding energies of H, O and small molecules on Ru, Rh and Ir, derived from measurements, the mean absolute error was 0.33 eV (29% of the mean size) in rev-vdW-DF2, 0.49 (43%) in r²SCAN+rVV10, 0.33 (29%) in optB88-vdW and 0.29 (25%) in RPBE. In rev-vdW-DF2, all of them were too strong. RPBE's error is mostly that of NH₃ and two alkanes, which it binds too weakly or not at all. In rev-vdW-DF2, 7 differences between them of over 0.2 eV (0.61 on average) were 25% off, and 100% had the right sign. So rev-vdW-DF2 missed our pass mark (0.2 eV and 25%, with differences under 50% off and 85% right in sign). Trends between faces are barely tested. No measured case had a halogen, a precursor or a large ligand, or was on Mo or a compound.", "In all 26 whole reactions that were checked against tabulated enthalpies (of metal halides, carbonyls and RuO₄), all four methods put the way from the gaseous precursor to the film too far uphill, by a mean 1.6 to 1.9 eV a molecule (47% to 57% of the mean size). Their spread doesn't show this error, and how it's shared among the steps is unknown.", "A random 75 early fragments were searched again, about three times as hard and from another seed. In rev-vdW-DF2 that found a state over 0.1 eV lower (3% of a mean formation energy) in 6 of them, by at most 0.8 eV. The larger ones among them had had about 50 to 65 starts on PET-MAD, where later ones have 112."], "first_starts_that_became_something_else_on_PET-MAD": {"Rh(CO)2* + Cl*": 25}, "adsorption_energy_eV": {"reaction": "RhCl(CO)2(g) → RhCl(CO)2*", "rev-vdW-DF2": -4.02, "r²SCAN+rVV10": -4.56, "optB88-vdW": -3.98, "RPBE": -2.44, "range": "2.12 eV, 57% of their mean size (0.58 eV without RPBE)", "signs": "agree"}, "formation_energy_eV": {"reaction": "Rh(solid) + 2 CH4(g) + 2 H2O(g) + HCl(g) → RhCl(CO)2* + 6.5 H2(g)", "rev-vdW-DF2": 1.02, "r²SCAN+rVV10": 1.09, "optB88-vdW": 0.81, "RPBE": 2.2, "range": "1.39 eV, 109% of their mean size (0.28 eV without RPBE)", "signs": "agree"}, "desorption": {"about": "Whole, by detailed balance with an ideal gas, assuming that every collision sticks with no barrier, on 15 sites a nm². It may react sooner. The adsorbate's atoms vibrate harmonically on a rigid slab, with imaginary modes and those under 50 cm⁻¹ raised to that, which understates the entropy of what is loosely bound.", "°C": [200, 300, 400], "rev-vdW-DF2_zero_point_change_on_adsorbing_eV": -0.03, "free_energy_of_adsorption_at_10_Pa_eV": {"rev-vdW-DF2": [-2.66, -2.38, -2.11], "r²SCAN+rVV10": [-3.2, -2.92, -2.65], "optB88-vdW": [-2.62, -2.34, -2.07], "RPBE": [-1.08, -0.81, -0.53]}, "log10_rate_constant_per_s": {"rev-vdW-DF2": [-24.6, -17.2, -12.1], "r²SCAN+rVV10": [-30.3, -22.0, -16.1], "optB88-vdW": [-24.1, -16.9, -11.8], "RPBE": [-7.8, -3.4, -0.3], "range": [22.5, 18.6, 15.8], "range_without_RPBE": [6.2, 5.1, 4.3]}}, "in_rev-vdW-DF2": {"bonded": "Rh to 4 Rh; C to 1 Rh (×2); Cl to 1 Rh", "bonds_to_the_slab_Å": {"Rh1–Rh(s)": [2.71, 2.71, 2.71, 2.74], "C2–Rh(s)": [1.92], "C4–Rh(s)": [1.96], "Cl6–Rh(s)": [2.39]}, "own_bonds_Å": {"Rh1–C2": 2.08, "C2–O3": 1.18, "Rh1–C4": 2.01, "C4–O5": 1.18, "Rh1–Cl6": 2.41}, "bader_charge_e": -0.55, "bader_charges_e": {"Rh1": 0.33, "C2": 0.86, "O3": -1.07, "C4": 0.82, "O5": -1.07, "Cl6": -0.41}, "work_function_eV": {"clean": 5.37, "with_it": 5.72}, "d_band_centre_of_the_bonded_atoms_when_clean_eV": -1.69, "largest_move_of_a_slab_atom_Å": 0.16, "wavenumbers_cm-1": "31 44 61 77 87 138 165 192 201 262 308 364 381 387 398 413 1805 1836", "poses_and_their_eV_above_it_on_the_structures_mesh": [["Rh to 4 Rh; C to 1 Rh (×2); Cl to 1 Rh", 0.0], ["Rh to 4 Rh; C to 1 Rh (×2); Cl to 2 Rh", 0.07], ["Rh to 4 Rh; C to 1 Rh; Cl to 4 Rh", 0.13]], "structure_Å": "Rh1 0.00 0.00 1.96; C2 -1.50 -1.43 2.05; O3 -1.92 -1.81 3.09; C4 -1.27 1.55 2.07; O5 -1.61 2.15 3.03; Cl6 1.90 -1.42 2.35; Rh(s) -1.46 -1.43 0.13; Rh(s) -1.44 1.39 0.13; Rh(s) 1.32 -1.40 0.04; Rh(s) 1.32 1.34 0.00"}, "doubts": ["Some of these results are doubtful; see the notes after them."], "notes_on_the_results": {"doubts": ["In DFT 2 of its 6 starts didn't stay whole, and the lowest of those became Rh(CO)2* + Cl*, so this minimum may be a high and short-lived one, whose energy is no guide to how strongly the face binds it."]}, "run_times": ["a search for a fragment's poses with the learned potential PET-MAD (86 atoms): 1,811 s on 16 vCPUs (Intel Xeon).", "relaxations with a learned potential, and not DFT (86 atoms): 46 s on one shared H100.", "rev-vdW-DF2 relaxation of a slab, 7 runs (80 to 86 atoms): 67 to 972 s each on 16 vCPUs (AMD EPYC, Intel Xeon).", "rev-vdW-DF2 single point on a slab, with a search for lower electronic states, 4 runs (80 to 86 atoms): 36 to 579 s each on 16 vCPUs (AMD EPYC).", "r²SCAN+rVV10 single point on a slab, with a search for lower electronic states, 2 runs (80 to 86 atoms): 157 to 622 s each on 16 vCPUs (AMD EPYC, Intel Xeon).", "optB88-vdW single point on a slab, with a search for lower electronic states, 2 runs (80 to 86 atoms): 129 to 257 s each on 16 vCPUs (Intel Xeon).", "RPBE single point on a slab, with a search for lower electronic states, 2 runs (80 to 86 atoms): 53 to 153 s each on 16 vCPUs (AMD EPYC, Intel Xeon).", "rev-vdW-DF2 force constants of an adsorbate by finite differences in the DFT code (86 atoms): 2,335 s on 16 vCPUs (Intel Xeon)."]}